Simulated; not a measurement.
{"formula": "Cs3Er3US8", "space_group": "R-3m", "property": "Bader charges", "method": {"name": "r²SCAN+rVV10, with Bader's analysis of the density", "program": "our DFT code", "known_error": "In our tests on ten compounds of lanthanides with 4f in the core, our DFT code's charge on the lanthanide was 0.03 to 0.08 e higher than VASP's, and no other element's differed by more."}, "notes": ["Sites are numbered by element in the order of the structure's list, and are given only where an element's atoms differ by 0.05 e or more.", "A Bader charge is not an oxidation state: in a salt it's usually smaller, and in an alloy it also counts how the atoms share the space.", "Our own script averages the atoms' charges, and gives any maximum of the density on a bond between two like atoms of a non-metal or metalloid to those atoms.", "The values leave out spin–orbit coupling.", "The remaining notes are on the crystal's structure and ground state.", "Er is calculated as trivalent, with its 4f electrons held in the core, so their moment and levels are left out. Its PAW file is pslibrary's, regenerated with an added f projector that was set by agreement with VASP.", "A partly filled 5f shell has several states in r²SCAN, and a calculation can end in one that is up to 0.1 eV per atom above the lowest, with another gap and another ranking of the magnetic orders.", "The ground state's moments on uranium are the spins alone, without the orbital moments that spin–orbit coupling brings. The real moments on uranium, and their order, may be quite different, or they may vanish.", "r²SCAN puts the filled 5f levels of uranium too high and the empty ones too low, so the real gap may be much wider than r²SCAN's.", "r²SCAN+rVV10 can choose the wrong magnetic order, or give one to a crystal that really has none."], "caution": "The crystal's structure or ground state is in some doubt; see the notes after the results.", "values": {"mean_charges_e": {"Cs": 0.81, "Er": 1.98, "U": 2.13, "S": -1.31}, "charges_of_unlike_sites_e": {"S1": -1.38, "S2": -1.29}, "mean_basin_volumes_Å3": {"Cs": 36.1, "Er": 14.9, "U": 19.5, "S": 32.3}}, "structure": {"cell": {"a": 7.972, "c": 24.387}, "sites": [["Cs", "9d", 0.5, 0, 0.5], ["Er", "9e", 0.5, 0, 0], ["U", "3a", 0, 0, 0], ["S", "6c", 0, 0, 0.2739], ["S", "18h", 0.1664, 0.8336, 0.0599]], "relaxed_in": "r²SCAN+rVV10", "starting_structure": "a calculated one from the Alexandria database"}, "ground_state": {"method": "r²SCAN+rVV10", "program": "our DFT code", "energy_above_hull_meV_per_atom": 0, "magnetic_order_without_4f_moments": "antiferromagnetic"}, "notes_on_the_results": {"notes": ["The basins leave out 4% of the cell, where the density is under 0.001 electrons per bohr³.", "The remaining notes are on the crystal's structure and ground state.", "A further run in VASP shows that spin–orbit coupling may open, close or invert a gap in the ground state."]}, "run_times": {"this_property": ["Our DFT code, r²SCAN+rVV10 single point with Bader charges (30 atoms, 48 k-points, spin-polarised): 2.4 min on 16 vCPUs (Intel Xeon)."]}}